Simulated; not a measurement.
{"formula": "LiBaBO3", "space_group": "P2_1/c", "property": "relaxed structure and formation energy", "method": {"name": "r²SCAN", "program": "dft", "known_error": "On oxides and halides in our tests, it missed measured formation enthalpies by 0.07 eV per atom and volumes by 1% on average. Its competing phases and elements may have used one too. Put on one zero, their energies agreed within 0.13 meV per atom in nine of ten, but about one magnetic run in fifty ended in another state."}, "notes": ["A learned potential took the relaxation's first steps, and DFT finished it. No distortion of lower symmetry was looked for, except any that an order of spins or orbitals brings, so the crystal may be unstable against one.", "The hull is built from a list of measured and predicted phases of these elements, in the same method. Most of those were relaxed by a learned potential and then loosely by DFT, which in a few left the potential's cell as it was.", "A label such as O1 counts that element's sites, in the structure's order.", "The formation energy is relative to bcc Li, bcc Ba, α-rhombohedral B and O₂ molecules.", "Our list of phases has no other structure of this formula, so none was compared.", "The gap in r²SCAN is typically 20 to 30% too narrow, by our tests."], "values": {"formation_energy_eV_per_atom": -2.834, "energy_above_hull_meV_per_atom": 0, "cohesive_energy_eV_per_atom": 5.89, "band_gap_eV": 5.05, "gap_is_direct": true, "least_direct_gap_eV": 5.05, "density_g_per_cm3": 4.46, "volume_Å3_per_atom": 12.6, "magnetic_order": "none", "dimensions_of_bonding": 3, "is_polar": false, "nearest_neighbours_Å": {"B–O": 1.37, "Li–O": 1.96, "Ba–O": 2.71}, "neighbours": {"Li": "5 O at 1.96 to 2.20 Å", "Ba": "9 O at 2.71 to 3.17 Å", "B": "3 O (1 at 1.37, 1 at 1.38 and 1 at 1.39 Å)", "O1": "1 B at 1.39 Å, 2 Li at 1.98 and 2.01 Å and 3 Ba (1 at 2.71, 1 at 3.01 and 1 at 3.12 Å)", "O2": "1 B at 1.38 Å, 2 Li at 1.96 and 2.20 Å and 3 Ba (1 at 2.73, 1 at 2.75 and 1 at 3.17 Å)", "O3": "1 B at 1.37 Å, 1 Li at 2.11 Å and 3 Ba (1 at 2.73, 1 at 2.75 and 1 at 2.81 Å)"}, "shortest_distances_of_other_pairs_Å": {"Li–B": 2.38, "Li–Li": 2.78, "Ba–B": 3.16, "Li–Ba": 3.36}, "lowest_mixture_of_other_formulas": [{"formula": "Ba3(BO3)2", "space_group": "C2/c", "share_of_atoms": 0.611, "formation_energy_eV_per_atom": -3.026, "structure_is_from": "our own calculations"}, {"formula": "Li3BO3", "space_group": "P2_1/c", "share_of_atoms": 0.389, "formation_energy_eV_per_atom": -2.42, "structure_is_from": "the Materials Project"}], "energy_above_that_mixture_meV_per_atom": -43}, "measured": ["Measured at an unlisted temperature: a = 6.461 Å, b = 7.107 Å, c = 7.403 Å and β = 117.99° (Schläger and Hoppe, Zeitschrift für anorganische und allgemeine Chemie, 1993; COD 1511440). The relaxed volume is 0.8% larger. In the measured cell, the relaxed fractional coordinates put every atom within 0.02 Å of its measured place.", "Measured: volume 12.03 Å³/atom (diffraction).", "Measured: volume 12.51 Å³/atom (diffraction)."], "structure": {"cell": {"a": 6.479, "b": 7.114, "c": 7.414, "beta": 117.75}, "sites": [["Li", "4e", 0.0957, 0.071, 0.1974], ["Ba", "4e", 0.3239, 0.6394, 0.1644], ["B", "4e", 0.2104, 0.1635, 0.9172], ["O", "4e", 0.0136, 0.1624, 0.7277], ["O", "4e", 0.2566, 0.0054, 0.0381], ["O", "4e", 0.354, 0.1818, 0.4758]], "relaxed_in": "r²SCAN", "before_relaxation": {"source": "a measured one from the Crystallography Open Database", "space_group": "P2_1/c", "cell": {"a": 6.461, "b": 7.107, "c": 7.403, "beta": 117.99}, "sites": [["Li", "4e", 0.0958, 0.0702, 0.1986], ["Ba", "4e", 0.3234, 0.6397, 0.1632], ["B", "4e", 0.2114, 0.1638, 0.9173], ["O", "4e", 0.015, 0.1627, 0.7288], ["O", "4e", 0.2589, 0.0047, 0.0387], ["O", "4e", 0.3553, 0.1818, 0.4781]]}}, "notes_on_the_results": {"notes": ["Through its 5 O, Li shares a face with 1 Ba, edges with 1 Li, 4 Ba and 2 B, and corners with 2 Li (Li–O–Li 166°), 4 Ba and 1 B. Through its 9 O, Ba shares faces with 1 Li and 2 Ba, edges with 4 Li, 5 Ba and 2 B, and corners with 4 Li, 2 Ba and 5 B. Through its 3 O, B shares edges with 2 Li and 2 Ba, and corners with 1 Li and 5 Ba.", "The relaxed crystal is itself among the listed phases, one from the Materials Project, and the Materials Project or the COD lists a sample in its space group.", "No moments survive from a start with parallel spins.", "The band gap is direct, at the zone-boundary point k = (0.5, 0, 0). Here k is in the reciprocal axes of the conventional cell."]}, "run_times": {"relaxation_and_ground_state": ["The learned potential PET-MAD, first guess at the structure, which DFT may not use (24 atoms): 13 s on 4 vCPUs (Intel Xeon).", "r²SCAN single point, 2 runs (24 atoms): 7 s (36 k-points, spin-polarised) and 11 s (120 k-points) on 16 vCPUs (AMD EPYC).", "r²SCAN relaxation (24 atoms, 36 k-points, 5 steps): 9 s on 16 vCPUs (AMD EPYC).", "r²SCAN single point with band energies, 3 runs (24 atoms, 36 k-points): from 8 s (bands at 22 k-points) to 14 s (bands at 99 k-points) on 16 vCPUs (AMD EPYC), summing to 31 s.", "Together these used 16 vCPU-minutes."]}}